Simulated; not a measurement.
{"series": "On HfF₄(100), one Hf atom takes one Cl after another", "what_changes": "their number", "about": "These values are gathered from the members' own records, and the series may have further members that aren't given here. A pair of members is compared in the methods that have both. The methods disagree on it if two put it in opposite orders, each by more than any stated margin, and it's otherwise too close to tell if one is within that margin. Signs are counted likewise. A percentage is null where the mean size is within the margin. Agreement between methods doesn't show that they're right.", "quantities": [{"quantity": "the energy to take up the last ligand from its acid, in eV", "methods_and_checks": ["A model of a step in thermal atomic layer etching. Materials and reagents are varied systematically, so this pair needn't be a known or workable etch. Each value is the energy of its equation's right side less the left, so a large positive one is a very unfavourable step. What isn't in square brackets is a gas. Each gas is the one written molecule, though some would condense or form dimers, as those of Al and Ga do strongly. Plane-wave PAW DFT, with no zero-point terms. Learned potentials proposed the structures, r²SCAN+rVV10 converged them, and any other method is a single point on those. RPBE has no dispersion term, so can put a state that dispersion binds, as it does a large adsorbed molecule, far too high. This sort missed our check against the temperatures at which chlorosilanes and TiCl₄ begin to etch fluoride powders, which tests only an order. Over 17 cases, the energy of an atom's whole removal from one flat face in r²SCAN+rVV10 put 28 of 38 like pairs (74%) in the measured order, where the mark was 75% and chance gives 50%. Those cases rest on seven slabs, and no other ligand or sort of surface was tested. With two or more ligands on the atom, one search alone can miss a far lower form. "], "members": [{"member": "1", "note": "[surface] + HCl → [Hf with 1 Cl] + HF.", "r²SCAN+rVV10": 0.24, "HSE06-D3(BJ)": 0.15, "rev-vdW-DF2": 0.25, "RPBE": 0.35, "ωB97M-V": 0.22}, {"member": "2", "note": "[Hf with 1 Cl] + HCl → [Hf with 2 Cl] + HF.", "r²SCAN+rVV10": 0.36, "HSE06-D3(BJ)": 0.26, "rev-vdW-DF2": 0.4, "RPBE": 0.61, "ωB97M-V": 0.31}, {"member": "3", "note": "[Hf with 2 Cl] + HCl → [Hf with 3 Cl] + HF. By a learned potential, the surface with 3 Cl on its Hf atom and 3 F fewer is metastable by about 0.2 eV.", "r²SCAN+rVV10": 0.6, "HSE06-D3(BJ)": 0.49, "rev-vdW-DF2": 0.59, "RPBE": 0.8, "ωB97M-V": 0.58}, {"member": "4", "note": "[Hf with 3 Cl] + HCl → [Hf with 4 Cl] + HF. With 4 Cl, a ligand is mainly bonded to a neighbouring Hf atom. By a learned potential, the surface with 4 Cl on its Hf atom and 4 F fewer is metastable by about 0.6 eV.", "r²SCAN+rVV10": 0.83, "HSE06-D3(BJ)": 0.7, "rev-vdW-DF2": 0.78, "RPBE": 0.92, "ωB97M-V": 0.83}], "agreement": {"margin": 0.03, "all methods but RPBE": {"on_each_member's_sign": {"agree": 4, "disagree": 0}, "on_each_pair's_order": {"agree": 6, "disagree": 0}}, "all methods": {"on_each_member's_sign": {"agree": 4, "disagree": 0}, "on_each_pair's_order": {"agree": 6, "disagree": 0}}, "HSE06-D3(BJ) against r²SCAN+rVV10": {"on_each_member's_sign": {"agree": 4, "disagree": 0}, "on_each_pair's_order": {"agree": 6, "disagree": 0}, "mean_difference": -0.107, "mean_absolute_difference_as_percent_of_the_mean_size": 21.2, "mean_absolute_difference_in_changes_between_members_as_percent_of_their_mean_size": 6.5}, "rev-vdW-DF2 against r²SCAN+rVV10": {"on_each_member's_sign": {"agree": 4, "disagree": 0}, "on_each_pair's_order": {"agree": 6, "disagree": 0}, "mean_difference": -0.0025, "mean_absolute_difference_as_percent_of_the_mean_size": 5.4, "mean_absolute_difference_in_changes_between_members_as_percent_of_their_mean_size": 14.4}, "ωB97M-V against r²SCAN+rVV10": {"on_each_member's_sign": {"agree": 4, "disagree": 0}, "on_each_pair's_order": {"agree": 6, "disagree": 0}, "mean_difference": -0.0225, "mean_absolute_difference_as_percent_of_the_mean_size": 4.4, "mean_absolute_difference_in_changes_between_members_as_percent_of_their_mean_size": 7.5}, "RPBE against r²SCAN+rVV10": {"on_each_member's_sign": {"agree": 4, "disagree": 0}, "on_each_pair's_order": {"agree": 6, "disagree": 0}, "mean_difference": 0.163, "mean_absolute_difference_as_percent_of_the_mean_size": 32.0, "mean_absolute_difference_in_changes_between_members_as_percent_of_their_mean_size": 28.4}}}, {"quantity": "the energy for the atom to leave with its ligands, in eV", "methods_and_checks": ["A model of a step in thermal atomic layer etching. Materials and reagents are varied systematically, so this pair needn't be a known or workable etch. Each value is the energy of its equation's right side less the left, so a large positive one is a very unfavourable step. What isn't in square brackets is a gas. Each gas is the one written molecule, though some would condense or form dimers, as those of Al and Ga do strongly. Plane-wave PAW DFT, with no zero-point terms. Learned potentials proposed the structures, r²SCAN+rVV10 converged them, and any other method is a single point on those. RPBE has no dispersion term, so can put a state that dispersion binds, as it does a large adsorbed molecule, far too high. This sort missed our check against the temperatures at which chlorosilanes and TiCl₄ begin to etch fluoride powders, which tests only an order. Over 17 cases, the energy of an atom's whole removal from one flat face in r²SCAN+rVV10 put 28 of 38 like pairs (74%) in the measured order, where the mark was 75% and chance gives 50%. Those cases rest on seven slabs, and no other ligand or sort of surface was tested. With two or more ligands on the atom, one search alone can miss a far lower form. "], "members": [{"member": "1", "note": "[Hf with 1 Cl] → [vacancy] + HfF₃Cl.", "r²SCAN+rVV10": 3.59, "HSE06-D3(BJ)": 3.2, "rev-vdW-DF2": 2.65, "RPBE": 0.66, "ωB97M-V": 3.64}, {"member": "2", "note": "[Hf with 2 Cl] → [vacancy] + HfF₂Cl₂.", "r²SCAN+rVV10": 3.41, "HSE06-D3(BJ)": 3.06, "rev-vdW-DF2": 2.46, "RPBE": 0.27, "ωB97M-V": 3.52}, {"member": "3", "note": "[Hf with 3 Cl] → [vacancy] + HfFCl₃. By a learned potential, the surface with 3 Cl on its Hf atom and 3 F fewer is metastable by about 0.2 eV.", "r²SCAN+rVV10": 3.01, "HSE06-D3(BJ)": 2.7, "rev-vdW-DF2": 2.08, "RPBE": -0.3, "ωB97M-V": 3.12}, {"member": "4", "note": "[Hf with 4 Cl] → [vacancy] + HfCl₄. With 4 Cl, a ligand is mainly bonded to a neighbouring Hf atom. By a learned potential, the surface with 4 Cl on its Hf atom and 4 F fewer is metastable by about 0.6 eV.", "r²SCAN+rVV10": 2.38, "HSE06-D3(BJ)": 2.12, "rev-vdW-DF2": 1.51, "RPBE": -0.99, "ωB97M-V": 2.49}], "agreement": {"margin": 0.03, "all methods but RPBE": {"on_each_member's_sign": {"agree": 4, "disagree": 0}, "on_each_pair's_order": {"agree": 6, "disagree": 0}}, "all methods": {"on_each_member's_sign": {"agree": 2, "disagree": 2}, "on_each_pair's_order": {"agree": 6, "disagree": 0}}, "HSE06-D3(BJ) against r²SCAN+rVV10": {"on_each_member's_sign": {"agree": 4, "disagree": 0}, "on_each_pair's_order": {"agree": 6, "disagree": 0}, "mean_difference": -0.327, "mean_absolute_difference_as_percent_of_the_mean_size": 10.6, "mean_absolute_difference_in_changes_between_members_as_percent_of_their_mean_size": 10.7}, "rev-vdW-DF2 against r²SCAN+rVV10": {"on_each_member's_sign": {"agree": 4, "disagree": 0}, "on_each_pair's_order": {"agree": 6, "disagree": 0}, "mean_difference": -0.922, "mean_absolute_difference_as_percent_of_the_mean_size": 29.8, "mean_absolute_difference_in_changes_between_members_as_percent_of_their_mean_size": 6.2}, "ωB97M-V against r²SCAN+rVV10": {"on_each_member's_sign": {"agree": 4, "disagree": 0}, "on_each_pair's_order": {"agree": 6, "disagree": 0}, "mean_difference": 0.095, "mean_absolute_difference_as_percent_of_the_mean_size": 3.1, "mean_absolute_difference_in_changes_between_members_as_percent_of_their_mean_size": 4.5}, "RPBE against r²SCAN+rVV10": {"on_each_member's_sign": {"agree": 2, "disagree": 2}, "on_each_pair's_order": {"agree": 6, "disagree": 0}, "mean_difference": -3.19, "mean_absolute_difference_as_percent_of_the_mean_size": 102.9, "mean_absolute_difference_in_changes_between_members_as_percent_of_their_mean_size": 37.0}}}, {"quantity": "the energy of the whole removal from this site, in eV", "methods_and_checks": ["A model of a step in thermal atomic layer etching. Materials and reagents are varied systematically, so this pair needn't be a known or workable etch. Each value is the energy of its equation's right side less the left, so a large positive one is a very unfavourable step. What isn't in square brackets is a gas. Each gas is the one written molecule, though some would condense or form dimers, as those of Al and Ga do strongly. Plane-wave PAW DFT, with no zero-point terms. Learned potentials proposed the structures, r²SCAN+rVV10 converged them, and any other method is a single point on those. RPBE has no dispersion term, so can put a state that dispersion binds, as it does a large adsorbed molecule, far too high. This sort missed our check against the temperatures at which chlorosilanes and TiCl₄ begin to etch fluoride powders, which tests only an order. Over 17 cases, the energy of an atom's whole removal from one flat face in r²SCAN+rVV10 put 28 of 38 like pairs (74%) in the measured order, where the mark was 75% and chance gives 50%. Those cases rest on seven slabs, and no other ligand or sort of surface was tested. With two or more ligands on the atom, one search alone can miss a far lower form. "], "members": [{"member": "1", "note": "[surface] + HCl → [vacancy] + HfF₃Cl + HF.", "r²SCAN+rVV10": 3.83, "HSE06-D3(BJ)": 3.35, "rev-vdW-DF2": 2.9, "RPBE": 1.01, "ωB97M-V": 3.86}, {"member": "2", "note": "[surface] + 2 HCl → [vacancy] + HfF₂Cl₂ + 2 HF.", "r²SCAN+rVV10": 4.01, "HSE06-D3(BJ)": 3.48, "rev-vdW-DF2": 3.11, "RPBE": 1.24, "ωB97M-V": 4.05}, {"member": "3", "note": "[surface] + 3 HCl → [vacancy] + HfFCl₃ + 3 HF.", "r²SCAN+rVV10": 4.21, "HSE06-D3(BJ)": 3.6, "rev-vdW-DF2": 3.32, "RPBE": 1.47, "ωB97M-V": 4.24}, {"member": "4", "note": "[surface] + 4 HCl → [vacancy] + HfCl₄ + 4 HF.", "r²SCAN+rVV10": 4.41, "HSE06-D3(BJ)": 3.72, "rev-vdW-DF2": 3.53, "RPBE": 1.7, "ωB97M-V": 4.44}], "agreement": {"margin": 0.03, "all methods but RPBE": {"on_each_member's_sign": {"agree": 4, "disagree": 0}, "on_each_pair's_order": {"agree": 6, "disagree": 0}}, "all methods": {"on_each_member's_sign": {"agree": 4, "disagree": 0}, "on_each_pair's_order": {"agree": 6, "disagree": 0}}, "HSE06-D3(BJ) against r²SCAN+rVV10": {"on_each_member's_sign": {"agree": 4, "disagree": 0}, "on_each_pair's_order": {"agree": 6, "disagree": 0}, "mean_difference": -0.577, "mean_absolute_difference_as_percent_of_the_mean_size": 14.0, "mean_absolute_difference_in_changes_between_members_as_percent_of_their_mean_size": 36.6}, "rev-vdW-DF2 against r²SCAN+rVV10": {"on_each_member's_sign": {"agree": 4, "disagree": 0}, "on_each_pair's_order": {"agree": 6, "disagree": 0}, "mean_difference": -0.9, "mean_absolute_difference_as_percent_of_the_mean_size": 21.9, "mean_absolute_difference_in_changes_between_members_as_percent_of_their_mean_size": 8.2}, "ωB97M-V against r²SCAN+rVV10": {"on_each_member's_sign": {"agree": 4, "disagree": 0}, "on_each_pair's_order": {"agree": 6, "disagree": 0}, "mean_difference": 0.0325, "mean_absolute_difference_as_percent_of_the_mean_size": 0.8, "mean_absolute_difference_in_changes_between_members_as_percent_of_their_mean_size": 1.5}, "RPBE against r²SCAN+rVV10": {"on_each_member's_sign": {"agree": 4, "disagree": 0}, "on_each_pair's_order": {"agree": 6, "disagree": 0}, "mean_difference": -2.76, "mean_absolute_difference_as_percent_of_the_mean_size": 67.1, "mean_absolute_difference_in_changes_between_members_as_percent_of_their_mean_size": 18.6}}}, {"quantity": "the energy of the whole removal from the bulk crystal, in eV", "methods_and_checks": ["A model of a step in thermal atomic layer etching. Materials and reagents are varied systematically, so this pair needn't be a known or workable etch. Each value is the energy of its equation's right side less the left, so a large positive one is a very unfavourable step. What isn't in square brackets is a gas. Each gas is the one written molecule, though some would condense or form dimers, as those of Al and Ga do strongly. Plane-wave PAW DFT, with no zero-point terms. Learned potentials proposed the structures, r²SCAN+rVV10 converged them, and any other method is a single point on those. RPBE has no dispersion term, so can put a state that dispersion binds, as it does a large adsorbed molecule, far too high. This sort missed our check against the temperatures at which chlorosilanes and TiCl₄ begin to etch fluoride powders, which tests only an order. Over 17 cases, the energy of an atom's whole removal from one flat face in r²SCAN+rVV10 put 28 of 38 like pairs (74%) in the measured order, where the mark was 75% and chance gives 50%. Those cases rest on seven slabs, and no other ligand or sort of surface was tested. With two or more ligands on the atom, one search alone can miss a far lower form. "], "members": [{"member": "1", "note": "[Hf's share of the crystal] + HCl → HfF₃Cl + HF.", "r²SCAN+rVV10": 2.91, "HSE06-D3(BJ)": 2.5, "rev-vdW-DF2": 2.18, "RPBE": 0.69, "ωB97M-V": 2.95}, {"member": "2", "note": "[Hf's share of the crystal] + 2 HCl → HfF₂Cl₂ + 2 HF.", "r²SCAN+rVV10": 3.09, "HSE06-D3(BJ)": 2.63, "rev-vdW-DF2": 2.39, "RPBE": 0.91, "ωB97M-V": 3.14}, {"member": "3", "note": "[Hf's share of the crystal] + 3 HCl → HfFCl₃ + 3 HF.", "r²SCAN+rVV10": 3.29, "HSE06-D3(BJ)": 2.75, "rev-vdW-DF2": 2.61, "RPBE": 1.14, "ωB97M-V": 3.33}, {"member": "4", "note": "[Hf's share of the crystal] + 4 HCl → HfCl₄ + 4 HF.", "r²SCAN+rVV10": 3.49, "HSE06-D3(BJ)": 2.87, "rev-vdW-DF2": 2.81, "RPBE": 1.38, "ωB97M-V": 3.53}], "agreement": {"margin": 0.03, "all methods but RPBE": {"on_each_member's_sign": {"agree": 4, "disagree": 0}, "on_each_pair's_order": {"agree": 6, "disagree": 0}}, "all methods": {"on_each_member's_sign": {"agree": 4, "disagree": 0}, "on_each_pair's_order": {"agree": 6, "disagree": 0}}, "HSE06-D3(BJ) against r²SCAN+rVV10": {"on_each_member's_sign": {"agree": 4, "disagree": 0}, "on_each_pair's_order": {"agree": 6, "disagree": 0}, "mean_difference": -0.508, "mean_absolute_difference_as_percent_of_the_mean_size": 15.9, "mean_absolute_difference_in_changes_between_members_as_percent_of_their_mean_size": 36.6}, "rev-vdW-DF2 against r²SCAN+rVV10": {"on_each_member's_sign": {"agree": 4, "disagree": 0}, "on_each_pair's_order": {"agree": 6, "disagree": 0}, "mean_difference": -0.698, "mean_absolute_difference_as_percent_of_the_mean_size": 21.8, "mean_absolute_difference_in_changes_between_members_as_percent_of_their_mean_size": 8.8}, "ωB97M-V against r²SCAN+rVV10": {"on_each_member's_sign": {"agree": 4, "disagree": 0}, "on_each_pair's_order": {"agree": 6, "disagree": 0}, "mean_difference": 0.0425, "mean_absolute_difference_as_percent_of_the_mean_size": 1.3, "mean_absolute_difference_in_changes_between_members_as_percent_of_their_mean_size": 1.5}, "RPBE against r²SCAN+rVV10": {"on_each_member's_sign": {"agree": 4, "disagree": 0}, "on_each_pair's_order": {"agree": 6, "disagree": 0}, "mean_difference": -2.17, "mean_absolute_difference_as_percent_of_the_mean_size": 67.8, "mean_absolute_difference_in_changes_between_members_as_percent_of_their_mean_size": 18.6}}}, {"quantity": "the energy to take up the last ligand from another reagent, in eV", "methods_and_checks": ["A model of a step in thermal atomic layer etching. Materials and reagents are varied systematically, so this pair needn't be a known or workable etch. Each value is the energy of its equation's right side less the left, so a large positive one is a very unfavourable step. What isn't in square brackets is a gas. Each gas is the one written molecule, though some would condense or form dimers, as those of Al and Ga do strongly. Plane-wave PAW DFT, with no zero-point terms. Learned potentials proposed the structures, r²SCAN+rVV10 converged them, and any other method is a single point on those. RPBE has no dispersion term, so can put a state that dispersion binds, as it does a large adsorbed molecule, far too high. This sort missed our check against the temperatures at which chlorosilanes and TiCl₄ begin to etch fluoride powders, which tests only an order. Over 17 cases, the energy of an atom's whole removal from one flat face in r²SCAN+rVV10 put 28 of 38 like pairs (74%) in the measured order, where the mark was 75% and chance gives 50%. Those cases rest on seven slabs, and no other ligand or sort of surface was tested. With two or more ligands on the atom, one search alone can miss a far lower form. "], "members": [{"member": "1", "note": "[surface] + SiCl₄ → [Hf with 1 Cl] + SiFCl₃.", "r²SCAN+rVV10": -0.3, "HSE06-D3(BJ)": -0.29, "rev-vdW-DF2": -0.23, "RPBE": -0.11, "ωB97M-V": -0.3}, {"member": "2", "note": "[Hf with 1 Cl] + SiCl₄ → [Hf with 2 Cl] + SiFCl₃.", "r²SCAN+rVV10": -0.18, "HSE06-D3(BJ)": -0.17, "rev-vdW-DF2": -0.08, "RPBE": 0.15, "ωB97M-V": -0.21}, {"member": "3", "note": "[Hf with 2 Cl] + SiCl₄ → [Hf with 3 Cl] + SiFCl₃. By a learned potential, the surface with 3 Cl on its Hf atom and 3 F fewer is metastable by about 0.2 eV.", "r²SCAN+rVV10": 0.06, "HSE06-D3(BJ)": 0.06, "rev-vdW-DF2": 0.11, "RPBE": 0.34, "ωB97M-V": 0.06}, {"member": "4", "note": "[Hf with 3 Cl] + SiCl₄ → [Hf with 4 Cl] + SiFCl₃. With 4 Cl, a ligand is mainly bonded to a neighbouring Hf atom. By a learned potential, the surface with 4 Cl on its Hf atom and 4 F fewer is metastable by about 0.6 eV.", "r²SCAN+rVV10": 0.29, "HSE06-D3(BJ)": 0.26, "rev-vdW-DF2": 0.3, "RPBE": 0.46, "ωB97M-V": 0.31}], "agreement": {"margin": 0.03, "all methods but RPBE": {"on_each_member's_sign": {"agree": 4, "disagree": 0}, "on_each_pair's_order": {"agree": 6, "disagree": 0}}, "all methods": {"on_each_member's_sign": {"agree": 3, "disagree": 1}, "on_each_pair's_order": {"agree": 6, "disagree": 0}}, "HSE06-D3(BJ) against r²SCAN+rVV10": {"on_each_member's_sign": {"agree": 4, "disagree": 0}, "on_each_pair's_order": {"agree": 6, "disagree": 0}, "mean_difference": -0.0025, "mean_absolute_difference_as_percent_of_the_mean_size": 6.0, "mean_absolute_difference_in_changes_between_members_as_percent_of_their_mean_size": 6.5}, "rev-vdW-DF2 against r²SCAN+rVV10": {"on_each_member's_sign": {"agree": 4, "disagree": 0}, "on_each_pair's_order": {"agree": 6, "disagree": 0}, "mean_difference": 0.0575, "mean_absolute_difference_as_percent_of_the_mean_size": 27.7, "mean_absolute_difference_in_changes_between_members_as_percent_of_their_mean_size": 14.4}, "ωB97M-V against r²SCAN+rVV10": {"on_each_member's_sign": {"agree": 4, "disagree": 0}, "on_each_pair's_order": {"agree": 6, "disagree": 0}, "mean_difference": -0.0025, "mean_absolute_difference_as_percent_of_the_mean_size": 6.0, "mean_absolute_difference_in_changes_between_members_as_percent_of_their_mean_size": 7.5}, "RPBE against r²SCAN+rVV10": {"on_each_member's_sign": {"agree": 3, "disagree": 1}, "on_each_pair's_order": {"agree": 6, "disagree": 0}, "mean_difference": 0.242, "mean_absolute_difference_as_percent_of_the_mean_size": 116.9, "mean_absolute_difference_in_changes_between_members_as_percent_of_their_mean_size": 28.4}}}, {"quantity": "the energy of the whole removal from this site by that reagent, in eV", "methods_and_checks": ["A model of a step in thermal atomic layer etching. Materials and reagents are varied systematically, so this pair needn't be a known or workable etch. Each value is the energy of its equation's right side less the left, so a large positive one is a very unfavourable step. What isn't in square brackets is a gas. Each gas is the one written molecule, though some would condense or form dimers, as those of Al and Ga do strongly. Plane-wave PAW DFT, with no zero-point terms. Learned potentials proposed the structures, r²SCAN+rVV10 converged them, and any other method is a single point on those. RPBE has no dispersion term, so can put a state that dispersion binds, as it does a large adsorbed molecule, far too high. This sort missed our check against the temperatures at which chlorosilanes and TiCl₄ begin to etch fluoride powders, which tests only an order. Over 17 cases, the energy of an atom's whole removal from one flat face in r²SCAN+rVV10 put 28 of 38 like pairs (74%) in the measured order, where the mark was 75% and chance gives 50%. Those cases rest on seven slabs, and no other ligand or sort of surface was tested. With two or more ligands on the atom, one search alone can miss a far lower form. "], "members": [{"member": "1", "note": "[surface] + SiCl₄ → [vacancy] + HfF₃Cl + SiFCl₃.", "r²SCAN+rVV10": 3.28, "HSE06-D3(BJ)": 2.91, "rev-vdW-DF2": 2.42, "RPBE": 0.55, "ωB97M-V": 3.34}, {"member": "2", "note": "[surface] + 2 SiCl₄ → [vacancy] + HfF₂Cl₂ + 2 SiFCl₃.", "r²SCAN+rVV10": 2.93, "HSE06-D3(BJ)": 2.61, "rev-vdW-DF2": 2.15, "RPBE": 0.31, "ωB97M-V": 3.01}, {"member": "3", "note": "[surface] + 3 SiCl₄ → [vacancy] + HfFCl₃ + 3 SiFCl₃.", "r²SCAN+rVV10": 2.58, "HSE06-D3(BJ)": 2.3, "rev-vdW-DF2": 1.88, "RPBE": 0.08, "ωB97M-V": 2.68}, {"member": "4", "note": "[surface] + 4 SiCl₄ → [vacancy] + HfCl₄ + 4 SiFCl₃.", "r²SCAN+rVV10": 2.24, "HSE06-D3(BJ)": 1.98, "rev-vdW-DF2": 1.61, "RPBE": -0.14, "ωB97M-V": 2.35}], "agreement": {"margin": 0.03, "all methods but RPBE": {"on_each_member's_sign": {"agree": 4, "disagree": 0}, "on_each_pair's_order": {"agree": 6, "disagree": 0}}, "all methods": {"on_each_member's_sign": {"agree": 3, "disagree": 1}, "on_each_pair's_order": {"agree": 6, "disagree": 0}}, "HSE06-D3(BJ) against r²SCAN+rVV10": {"on_each_member's_sign": {"agree": 4, "disagree": 0}, "on_each_pair's_order": {"agree": 6, "disagree": 0}, "mean_difference": -0.308, "mean_absolute_difference_as_percent_of_the_mean_size": 11.2, "mean_absolute_difference_in_changes_between_members_as_percent_of_their_mean_size": 10.7}, "rev-vdW-DF2 against r²SCAN+rVV10": {"on_each_member's_sign": {"agree": 4, "disagree": 0}, "on_each_pair's_order": {"agree": 6, "disagree": 0}, "mean_difference": -0.743, "mean_absolute_difference_as_percent_of_the_mean_size": 26.9, "mean_absolute_difference_in_changes_between_members_as_percent_of_their_mean_size": 22.2}, "ωB97M-V against r²SCAN+rVV10": {"on_each_member's_sign": {"agree": 4, "disagree": 0}, "on_each_pair's_order": {"agree": 6, "disagree": 0}, "mean_difference": 0.0875, "mean_absolute_difference_as_percent_of_the_mean_size": 3.2, "mean_absolute_difference_in_changes_between_members_as_percent_of_their_mean_size": 4.9}, "RPBE against r²SCAN+rVV10": {"on_each_member's_sign": {"agree": 3, "disagree": 1}, "on_each_pair's_order": {"agree": 6, "disagree": 0}, "mean_difference": -2.56, "mean_absolute_difference_as_percent_of_the_mean_size": 92.7, "mean_absolute_difference_in_changes_between_members_as_percent_of_their_mean_size": 33.7}}}]}